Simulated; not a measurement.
{"material": "amorphous SiO₂/largely crystalline HfO₂ with an oxide layer of 75% Sc and 25% Nb", "family": "dipole layers between amorphous silica and largely crystalline hafnia", "design": {"dopant": "Sc", "codopant": "Nb", "share": 25}, "added_cations_1e14_per_cm2": {"Nb": 1.81, "Sc": 5.44}, "method": "Learned potentials made this structure. NEP89 quenched the two films, and PET-MAD relaxed them, and then, with every mass set to 25 u, melted the middle of the stack at 5000 K, held it at 3200 K for 4.5 ps, cooled it to 1400 K in 9 ps and then to 100 K, and relaxed it. r²SCAN at 500 eV (PAW, Γ point, dipole correction) then relaxed it for up to 12 steps, towards 0.12 eV/Å. Atoms tagged 0 stayed where the potentials put them, and those tagged 2 moved as one body. The undoped stacks' and crystalline oxides' values were calculated beforehand in the DFT code, with the same PAW files. A threshold shift is the vacuum step of a blank, which is the same stack with a layer of HfO₂, less this stack's.", "check_against_measurements": "This method missed its check: for six elements, differences between mean shifts were 0.32 V off, where 0.25 was allowed and predicting no change gives 0.44. That supports a large change's direction, and not its size. The other quantities are unchecked. No measured shift was compared for Nb. Measured with Sc alone, in other stacks: −0.05 V for a whole film of its oxide, with fixed charge taken out (Adachi et al., ECS Transactions 11(4), 157, 2007).", "limits": "There is no silicon channel, gate metal or fixed charge, and the layer was put at the interface by hand. The potentials have no explicit long-range electrostatics. PET-MAD's energies favour large dipoles more than r²SCAN's do, so it probably exaggerates differences between layers. The slab's free faces can set its gap. The melt's height is fixed by an assumed volume for each oxide, which the added thickness mostly repeats.", "note": "This is one small glass. Its step scatters from glass to glass by 0.6 to 1.2 V, depending on the layer, so only the mean of many is a prediction. A state's shares are as the DFT code divides it among the atoms, and another division would give other shares.", "zero_of_the_shifts": "The blank only adds HfO₂ to HfO₂, which should shift nothing, yet its vacuum step lies 0.26 ± 0.05 V from that of the stack with no layer, for an unknown cause. So the zero of these shifts is unsure by about that much, and those from the blank were mostly more negative than the measured ones. This layer's mean shift is negative from the blank and positive from the stack with no layer, so the calculation doesn't show which way it moves a threshold.", "threshold_shift_of_all_cells_V": {"mean": -0.209, "standard_error": 0.058, "cells": 128, "mean_from_the_stack_with_no_layer": 0.055}, "r2SCAN": {"vacuum_step_hafnia_less_silica_eV": -1.577, "slab_gap_eV": 3.812, "highest_filled_state_shares": {"O": 0.95, "Si": 0.0, "Hf": 0.05, "Nb": 0.0, "Sc": 0.0}, "lowest_empty_state_shares": {"O": 0.31, "Si": 0.0, "Hf": 0.04, "Nb": 0.58, "Sc": 0.06}, "threshold_shift_V": 0.115, "largest_force_left_eV_per_angstrom": 0.078, "dopants": {"Nb": {"effective_coordination_number": 4.28, "oxygen_bond_angstrom": 1.901, "share_of_its_oxygens_on_Si": 0.2, "share_of_its_oxygens_on_Hf": 0.5}, "Sc": {"effective_coordination_number": 4.9, "oxygen_bond_angstrom": 2.086, "share_of_its_oxygens_on_Si": 0.38, "share_of_its_oxygens_on_Hf": 0.59}}, "Si_O_Si_bridges": 42, "oxygens_on_one_Si": 12, "O_O_bonds": 0}, "structure_from_the_learned_potentials": {"cell_angstrom": [10.5, 10.5, 29.0], "elements": "O Si O O O O O O O O O O O Si Si Si O O Si Si O O O O Si Si O Si Si O Si O Si O O O O Si O Si Si O O O Si O O O O O Si O O O O O O O Si O Si O Si O O Si Si Si Si O O O Hf O O Hf Hf O O O O O O O O O O O O Hf O O O Hf O Hf O O O O O O Hf O Hf O O Hf Hf Hf O O Hf O O O Hf Hf O O O O Hf O Hf Hf O Hf O Hf O Hf O O Hf Hf O O O Hf O O O Hf Nb O Nb Sc O O O O O O O Sc O O Sc Sc O O Sc O Sc O", "tags": "0110011100010000110011011111000110010011100000101001011000011110001100111112112222211121222111121121222111221121222211221121212211222112221112121111111111111111111111", "positions_angstrom": [[9.02, 7.674, 6.103], [8.444, 9.127, 13.282], [3.195, 7.258, 10.841], [6.569, 7.898, 8.712], [5.704, 0.952, 7.754], [2.569, 1.899, 12.938], [10.384, 0.394, 16.614], [2.462, 1.398, 10.195], [7.184, 9.766, 6.165], [5.627, 4.313, 5.536], [6.888, 3.154, 7.421], [10.064, 3.529, 12.807], [9.786, 10.264, 6.062], [10.114, 6.482, 6.441], [3.222, 9.884, 6.383], [6.782, 3.162, 5.793], [9.776, 8.669, 12.438], [5.065, 7.198, 12.913], [4.653, 4.762, 6.802], [9.652, 3.538, 6.077], [5.604, 6.269, 10.425], [0.637, 7.352, 10.45], [3.261, 10.345, 7.935], [5.802, 2.786, 9.828], [5.3, 3.852, 14.104], [2.062, 7.805, 9.826], [1.915, 9.425, 9.754], [9.825, 7.487, 11.322], [9.175, 4.836, 8.699], [6.327, 1.685, 5.302], [5.993, 0.391, 6.23], [7.231, 10.101, 10.067], [1.899, 0.948, 11.68], [0.166, 2.249, 5.936], [3.303, 5.57, 6.378], [9.772, 6.103, 12.229], [5.41, 5.811, 7.768], [2.508, 6.942, 6.795], [7.673, 2.203, 11.74], [6.11, 2.386, 11.404], [7.77, 8.759, 9.361], [2.224, 7.022, 8.387], [3.272, 8.268, 6.302], [9.987, 6.098, 8.033], [8.67, 9.215, 6.593], [1.891, 0.118, 5.761], [8.521, 7.763, 10.412], [4.352, 3.371, 7.639], [5.491, 1.187, 17.982], [10.084, 5.055, 5.63], [0.534, 0.724, 6.465], [9.834, 4.455, 10.153], [1.067, 7.062, 6.083], [0.31, 0.998, 11.713], [3.729, 4.172, 14.52], [8.748, 9.251, 8.215], [8.274, 3.358, 5.221], [9.363, 3.619, 7.66], [5.638, 2.512, 8.227], [5.413, 0.911, 11.519], [6.166, 10.015, 11.292], [2.664, 10.138, 12.338], [10.439, 4.648, 11.661], [4.597, 10.316, 5.662], [0.81, 0.624, 8.094], [6.348, 6.304, 8.968], [3.144, 0.427, 13.701], [4.74, 7.344, 11.341], [2.168, 0.381, 8.984], [7.698, 5.417, 8.963], [8.938, 10.469, 14.092], [1.533, 4.659, 11.851], [6.837, 7.686, 18.357], [0.138, 8.854, 20.033], [1.864, 1.733, 18.166], [1.936, 0.836, 23.346], [1.746, 0.131, 19.663], [7.437, 6.125, 19.506], [3.685, 7.235, 23.778], [3.685, 10.042, 23.719], [7.184, 10.044, 23.726], [7.187, 1.985, 23.777], [3.686, 4.792, 23.724], [7.226, 3.613, 20.129], [10.417, 0.914, 19.675], [5.279, 9.026, 18.104], [8.926, 4.839, 21.77], [2.123, 0.038, 14.896], [8.934, 7.56, 21.962], [8.935, 0.838, 23.349], [5.434, 10.087, 21.765], [3.698, 1.062, 19.751], [8.614, 8.948, 18.027], [5.42, 10.354, 19.661], [7.038, 6.583, 16.633], [1.936, 6.087, 23.351], [1.115, 2.691, 15.283], [5.62, 3.738, 18.001], [8.925, 10.088, 21.764], [0.201, 3.774, 20.135], [7.184, 4.795, 23.732], [5.435, 4.839, 21.769], [5.437, 0.837, 23.35], [4.298, 6.706, 15.784], [8.657, 9.884, 16.12], [3.74, 9.017, 20.158], [3.685, 1.983, 23.776], [0.186, 3.423, 22.25], [7.416, 4.707, 16.136], [1.829, 4.896, 19.508], [1.933, 4.834, 21.768], [5.071, 6.566, 18.702], [3.688, 8.673, 22.248], [1.936, 2.308, 21.959], [5.436, 7.56, 21.965], [1.933, 10.083, 21.763], [3.492, 7.918, 18.488], [9.024, 4.8, 19.543], [0.183, 10.042, 23.716], [0.186, 7.235, 23.776], [3.705, 3.873, 19.985], [8.409, 3.927, 17.791], [0.186, 8.672, 22.246], [7.05, 8.84, 20.124], [7.186, 3.428, 22.253], [8.966, 10.126, 19.732], [7.187, 7.236, 23.779], [3.686, 3.424, 22.25], [10.493, 6.005, 18.804], [3.825, 2.455, 18.204], [0.187, 1.984, 23.775], [8.934, 6.089, 23.354], [5.438, 2.31, 21.964], [8.112, 7.823, 14.192], [5.618, 4.899, 19.653], [5.437, 6.088, 23.354], [8.936, 2.312, 21.962], [0.184, 4.793, 23.722], [7.317, 0.848, 19.711], [5.678, 0.839, 15.89], [3.672, 1.608, 16.367], [1.936, 7.557, 21.961], [2.581, 6.637, 19.662], [7.185, 8.677, 22.25], [1.514, 1.242, 16.276], [9.023, 5.1, 15.237], [2.826, 5.64, 16.042], [1.813, 3.799, 13.614], [7.097, 9.574, 12.543], [6.609, 9.497, 15.7], [10.055, 8.06, 16.084], [7.695, 1.137, 16.657], [2.732, 4.38, 17.58], [1.423, 5.623, 14.765], [6.099, 2.825, 15.161], [9.923, 6.669, 14.66], [5.416, 3.36, 12.542], [4.658, 0.39, 14.175], [9.285, 1.716, 12.695], [5.979, 7.289, 14.652], [6.203, 5.184, 14.464], [1.952, 9.329, 18.146], [7.22, 2.296, 18.354], [2.057, 6.97, 17.12], [0.314, 7.904, 17.985], [5.125, 8.874, 10.931]]}, "structure_after_r2SCAN": {"cell_angstrom": [10.5, 10.5, 29.0], "elements": "O Si O O O O O O O O O O O Si Si Si O O Si Si O O O O Si Si O Si Si O Si O Si O O O O Si O Si Si O O O Si O O O O O Si O O O O O O O Si O Si O Si O O Si Si Si Si O O O Hf O O Hf Hf O O O O O O O O O O O O Hf O O O Hf O Hf O O O O O O Hf O Hf O O Hf Hf Hf O O Hf O O O Hf Hf O O O O Hf O Hf Hf O Hf O Hf O Hf O O Hf Hf O O O Hf O O O Hf Nb O Nb Sc O O O O O O O Sc O O Sc Sc O O Sc O Sc O", "tags": "0110011100010000110011011111000110010011100000101001011000011110001100111112112222211121222111121121222111221121222211221121212211222112221112121111111111111111111111", "positions_angstrom": [[9.02, 7.674, 6.103], [8.308, 9.139, 13.141], [3.109, 7.218, 10.832], [6.569, 7.898, 8.712], [5.704, 0.952, 7.754], [2.384, 1.812, 12.934], [10.013, 0.353, 16.539], [2.397, 1.402, 10.2], [7.184, 9.766, 6.165], [5.627, 4.313, 5.536], [6.888, 3.154, 7.421], [9.936, 3.578, 12.772], [9.786, 10.264, 6.062], [10.114, 6.482, 6.441], [3.222, 9.884, 6.383], [6.782, 3.162, 5.793], [9.707, 8.691, 12.405], [4.955, 7.278, 12.83], [4.653, 4.762, 6.802], [9.652, 3.538, 6.077], [5.57, 6.28, 10.405], [0.571, 7.378, 10.398], [3.261, 10.345, 7.935], [5.765, 2.797, 9.818], [5.041, 3.826, 14.025], [2.017, 7.806, 9.804], [1.893, 9.421, 9.726], [9.774, 7.518, 11.279], [9.175, 4.836, 8.699], [6.327, 1.685, 5.302], [5.993, 0.391, 6.23], [7.142, 10.144, 9.988], [1.727, 0.933, 11.628], [0.166, 2.249, 5.936], [3.303, 5.57, 6.378], [9.709, 6.132, 12.177], [5.41, 5.811, 7.768], [2.508, 6.942, 6.795], [7.499, 2.237, 11.828], [5.957, 2.386, 11.398], [7.736, 8.794, 9.34], [2.224, 7.022, 8.387], [3.272, 8.268, 6.302], [9.987, 6.098, 8.033], [8.67, 9.215, 6.593], [1.891, 0.118, 5.761], [8.457, 7.798, 10.406], [4.352, 3.371, 7.639], [5.115, 1.322, 17.823], [10.084, 5.055, 5.63], [0.534, 0.724, 6.465], [9.795, 4.425, 10.139], [1.067, 7.062, 6.083], [0.141, 1.044, 11.625], [3.487, 4.193, 14.466], [8.748, 9.251, 8.215], [8.274, 3.358, 5.221], [9.363, 3.619, 7.66], [5.638, 2.512, 8.227], [5.279, 0.901, 11.462], [6.033, 10.02, 11.171], [2.389, 10.064, 12.267], [10.365, 4.667, 11.632], [4.597, 10.316, 5.662], [0.81, 0.624, 8.094], [6.348, 6.304, 8.968], [2.851, 0.294, 13.662], [4.663, 7.361, 11.261], [2.168, 0.381, 8.984], [7.698, 5.417, 8.963], [8.731, 10.494, 13.962], [1.451, 4.62, 11.813], [6.457, 7.786, 18.138], [-0.233, 8.947, 19.8], [1.468, 1.851, 17.972], [1.534, 0.934, 23.101], [1.376, 0.239, 19.449], [7.053, 6.197, 19.249], [3.282, 7.333, 23.533], [3.282, 10.14, 23.474], [6.781, 10.142, 23.482], [6.784, 2.084, 23.532], [3.283, 4.891, 23.479], [6.824, 3.695, 19.894], [10.039, 1.008, 19.494], [4.9, 9.182, 17.819], [8.523, 4.938, 21.525], [1.795, -0.107, 14.816], [8.532, 7.659, 21.718], [8.532, 0.937, 23.104], [5.031, 10.186, 21.52], [3.312, 1.172, 19.544], [8.264, 8.936, 17.858], [5.028, 10.458, 19.44], [6.78, 6.648, 16.454], [1.533, 6.185, 23.106], [0.734, 2.538, 15.078], [5.233, 3.858, 17.772], [8.522, 10.186, 21.52], [-0.184, 3.866, 19.902], [6.781, 4.893, 23.487], [5.032, 4.937, 21.525], [5.034, 0.936, 23.105], [4.051, 6.817, 15.641], [8.351, 9.813, 15.947], [3.353, 9.11, 19.905], [3.283, 2.081, 23.532], [-0.216, 3.522, 22.006], [7.184, 4.788, 15.953], [1.442, 4.998, 19.282], [1.53, 4.933, 21.523], [4.681, 6.705, 18.526], [3.285, 8.771, 22.003], [1.534, 2.407, 21.714], [5.033, 7.658, 21.72], [1.53, 10.182, 21.518], [3.126, 8.046, 18.204], [8.642, 4.871, 19.315], [-0.219, 10.141, 23.471], [-0.216, 7.333, 23.532], [3.31, 3.984, 19.756], [8.081, 3.931, 17.596], [-0.216, 8.77, 22.002], [6.633, 8.923, 19.885], [6.783, 3.527, 22.009], [8.594, 10.226, 19.489], [6.784, 7.335, 23.534], [3.284, 3.522, 22.005], [10.09, 6.057, 18.547], [3.434, 2.555, 17.975], [-0.215, 2.082, 23.531], [8.532, 6.187, 23.109], [5.035, 2.409, 21.72], [7.956, 7.862, 14.073], [5.238, 5.002, 19.407], [5.034, 6.186, 23.11], [8.533, 2.41, 21.718], [-0.218, 4.891, 23.477], [6.938, 0.928, 19.516], [5.345, 0.766, 15.791], [3.3, 1.564, 16.202], [1.533, 7.656, 21.716], [2.071, 6.8, 19.331], [6.782, 8.776, 22.006], [1.152, 1.149, 16.148], [8.801, 5.162, 15.082], [2.577, 5.739, 15.846], [1.611, 3.734, 13.564], [6.952, 9.527, 12.405], [6.319, 9.382, 15.528], [9.782, 8.105, 15.944], [7.331, 1.03, 16.55], [2.369, 4.481, 17.365], [1.18, 5.626, 14.579], [5.77, 2.733, 15.046], [9.757, 6.706, 14.518], [5.156, 3.349, 12.463], [4.367, 0.195, 14.112], [9.158, 1.759, 12.686], [5.791, 7.41, 14.578], [5.946, 5.156, 14.35], [1.611, 9.494, 17.886], [6.844, 2.371, 18.15], [1.738, 7.096, 16.832], [-0.003, 7.952, 17.834], [4.992, 8.886, 10.778]]}, "run_times": ["melt and quench of 2 cells with the learned potential PET-MAD, 64 runs (166 atoms): 2,977 to 4,756 s each on 4 vCPUs (AMD EPYC, Intel Xeon).", "r²SCAN relaxation, 128 runs (166 atoms): 106 to 1,069 s each on 16 vCPUs (AMD EPYC, Intel Xeon).", "HSE06 single point, 4 runs (166 atoms): 467 to 502 s each on 16 vCPUs (AMD EPYC)."]}